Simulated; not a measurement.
{"title": "The residual resistivity of IrSi (MnP type) with vacancies on sites of Ir, 6.0 for each 100 of all its sites, which is 12% of its Ir sites", "composition, at.%": {"Si": 53.2, "Ir": 46.8}, "the perfect crystal": "IrSi (MnP type), Pnma (62)", "series": ["The residual resistivity of IrSi (MnP type) with vacancies on sites of Ir", "The residual resistivity of IrSi (MnP type) with defects, about 6 for each 100 of all the crystal's sites", "The residual resistivity of silicides with vacancies on sites of the other element, about 6 for each 100 of all the crystal's sites"], "method": "The Kubo–Greenwood formula, summed by our own script on the levels and velocities of plane-wave PAW DFT in VASP 6.6.1, in r²SCAN, PBEsol and LDA, all on structures that PBEsol relaxed at 400 eV on 2×2×2 k-points. Each method has one self-consistent run on each cell, on 8 other inequivalent k-points, at 400 eV, with a Gaussian smearing of 0.1 eV and the PBE PAW datasets Si and Ir. The runs have no spin, and no moments were tried. A periodic cell conducts perfectly by itself, so each one's conductivity, as a mean over directions, was summed with an added scattering rate η of 0.1 to 0.5 eV (a Lorentzian's half width), and fitted to 1/(ρ + aη) + cη. The result is the cells' mean ρ, and the extrapolation is our own. The atoms are at rest, so it leaves out phonons, as well as grain boundaries, surfaces, spin–orbit coupling and localisation beyond the cell.", "structures found by": "Three supercells of different shapes each had 100 Si and 100 Ir sites. In each, 12 random Ir atoms were taken out. Each cell was shaken and relaxed on the learned potential PET-MAD, and PBEsol then relaxed its atoms and its cell. The disorder is frozen in, and wasn't annealed. We didn't calculate whether the crystal would hold so much, or would hold it in this form, so a real film may instead have other defects, clusters or a second phase.", "our tests": "We compared about 680 of our results with about 3 defects for each 100 sites, in PBEsol, with the dilute limit by another method and program, which they needn't match exactly. In hosts with ample carriers, about 530 defects with no spin gave a median of 0.99 times that limit, with four fifths between 0.78 and 1.22 times, and all between 0.3 and 2.5. Another 70 weak scatterers, whose limit is under 5 µΩ·cm, gave 0.8 to 2.3 times, and 34 that were run with spin 0.2 to 1.9. In semimetals and other hosts with few carriers, 46 gave 0.1 to 3.3 times. That leaves out the cases that we call unresolved and ten whose guests lay in another place, and no larger amount was compared. The functionals share these errors, so their spread is no bound on them.", "lab check": "This method narrowly passed its lab check on crystals. r²SCAN (or PBEsol, for three with moments) was off by a factor of 1.32 on average, where our limit for passing is 1.35, against the measured residual resistivities of 21 crystals with 2 to 26% of vacancies or solutes. It gave 0.6 to 1.3 times the measured value, but 3.5 times for one nitride whose perfect crystal is unstable. It put in the right order all ten pairs that differ only in amount, and whose measured values differ by over 20%. None had interstitials or exchanged atoms, and none was of NiAl, TiN, Ru, Mo, Rh or Ir.", "doubts": ["Some of these results are doubtful; see the notes after them."], "results": {"r²SCAN": {"the residual resistivity, in µΩ·cm": 305, "the same from each cell alone, µΩ·cm": [439, 198, 278], "the same from η of 0.2 to 0.6 eV, µΩ·cm": 312, "the same for the perfect crystal, which should give zero, µΩ·cm": 1.8, "states at the Fermi level, per eV and atom": 0.27, "the perfect crystal's states there": 0.33}, "PBEsol": {"the residual resistivity, in µΩ·cm": 283, "the same from each cell alone, µΩ·cm": [392, 191, 266], "the same from η of 0.2 to 0.6 eV, µΩ·cm": 291, "the same for the perfect crystal, which should give zero, µΩ·cm": 2.3, "states at the Fermi level, per eV and atom": 0.3, "the perfect crystal's states there": 0.36}, "LDA": {"the residual resistivity, in µΩ·cm": 278, "the same from each cell alone, µΩ·cm": [382, 190, 262], "the same from η of 0.2 to 0.6 eV, µΩ·cm": 286, "the same for the perfect crystal, which should give zero, µΩ·cm": 2.3, "states at the Fermi level, per eV and atom": 0.3, "the perfect crystal's states there": 0.36}}, "the methods' range, as % of their mean": 9, "the resistivity over the number of defects for each 100 of all the sites, µΩ·cm": {"r²SCAN": 51, "PBEsol": 47, "LDA": 46}, "each element's rough share of the states at the Fermi level within the atoms' spheres, in r²SCAN, %": {"Si": 11, "Ir": 89}, "the relaxed cells, in PBEsol": {"density, g/cm³": 12.0, "the perfect crystal's density, g/cm³": 13.0, "swelling over the perfect crystal with as many sites, % by volume (unsure by 0.5 points or more)": -2.6, "the largest principal strain of any cell against the perfect crystal, at equal volumes, % (unsure by up to 2 points)": 2.1, "rms move of the atoms from their sites, Å": 0.16, "shortest and typical distance from an atom of the first element to the nearest of the second, Å": {"Ir–Ir": [2.76, 2.83], "Ir–Si": [2.29, 2.38], "Si–Si": [2.42, 2.69]}}, "the first cell": {"vectors, Å": [[-5.539, -3.126, 12.551], [-5.553, 12.583, 0.016], [-11.05, -6.276, -6.27]], "atoms, Å": [["Si", -9.93, -2.38, -2.91], ["Si", -12.1, -3.98, 8.89], ["Si", -7.27, -2.28, -0.32], ["Si", -14.87, -3.96, 6.74], ["Si", -10.1, 0.78, -2.8], ["Si", -12.14, -0.69, 8.94], ["Si", -7.24, 0.78, -0.42], ["Si", -14.85, -0.55, 6.75], ["Si", -15.32, 0.66, 3.66], ["Si", -12.09, 2.3, 2.8], ["Si", -12.91, 0.66, 5.96], ["Si", -14.96, 2.27, 0.39], ["Si", -10.01, 3.98, -2.81], ["Si", -12.17, 2.38, 9.03], ["Si", -7.29, 3.89, -0.39], ["Si", -14.87, 2.38, 6.72], ["Si", -15.58, 3.78, 3.44], ["Si", -12.08, 5.45, 2.75], ["Si", -12.8, 3.94, 5.97], ["Si", -14.97, 5.44, 0.48], ["Si", -9.97, 7.17, -2.66], ["Si", -12.3, 5.56, 9.13], ["Si", -7.32, 7.13, -0.46], ["Si", -14.81, 5.53, 6.67], ["Si", -10.11, -5.51, 3.63], ["Si", -12.26, 8.74, 2.69], ["Si", -12.6, 7.14, 5.68], ["Si", -9.26, -3.85, 0.56], ["Si", -9.92, -5.5, 9.72], ["Si", -12.23, 8.51, 8.97], ["Si", -7.39, 10.24, -0.39], ["Si", -9.29, -3.96, 6.7], ["Si", -10.02, -2.2, 3.52], ["Si", -6.41, -0.66, 2.94], ["Si", -7.21, -2.33, 5.82], ["Si", -9.33, -0.73, 0.26], ["Si", -10.1, -2.36, 9.69], ["Si", -6.48, -0.81, 8.91], ["Si", -1.72, 0.76, -0.35], ["Si", -9.23, -0.71, 6.67], ["Si", -10.02, 0.83, 3.47], ["Si", -6.44, 2.32, 2.92], ["Si", -7.18, 0.93, 5.95], ["Si", -9.34, 2.33, 0.28], ["Si", -10.07, 0.82, 9.77], ["Si", -6.52, 2.49, 9.12], ["Si", -7.24, 0.77, 12.1], ["Si", -9.29, 2.44, 6.67], ["Si", -10.07, 3.9, 3.48], ["Si", -6.54, 5.41, 2.72], ["Si", -7.2, 3.93, 5.92], ["Si", -9.31, 5.45, 0.45], ["Si", -10.12, 4.02, 9.83], ["Si", -17.69, -0.55, 2.66], ["Si", -18.42, -2.27, 5.93], ["Si", -9.19, 5.69, 6.71], ["Si", -10.04, 7.09, 3.58], ["Si", -6.55, 8.69, 2.68], ["Si", -7.24, 7.03, 5.92], ["Si", -9.42, 8.76, 0.47], ["Si", -10.04, 7.07, 9.68], ["Si", -17.79, 1.96, 2.67], ["Si", -18.42, 0.8, 5.98], ["Si", -9.34, 8.48, 6.56], ["Si", -4.31, -2.23, 3.74], ["Si", -17.77, 5.6, -3.29], ["Si", -18.25, 3.87, -0.32], ["Si", -3.81, -0.71, 0.34], ["Si", -4.55, -2.49, 9.68], ["Si", -17.7, 5.42, 2.65], ["Si", -18.34, 3.87, 5.93], ["Si", -3.89, -0.79, 6.95], ["Si", -4.32, 1.04, 3.81], ["Si", -12.17, -3.94, -3.34], ["Si", -12.82, -5.35, -0.33], ["Si", -3.76, 2.32, 0.3], ["Si", -15.6, -5.43, 3.64], ["Si", -12.04, -3.81, 2.79], ["Si", -12.6, -5.53, 5.66], ["Si", -14.92, -3.87, 0.23], ["Si", -4.44, 3.71, 3.64], ["Si", -12.07, -0.85, -3.61], ["Si", -12.88, -2.43, -0.41], ["Si", -3.79, 5.43, 0.4], ["Si", -15.53, -2.21, 3.56], ["Si", -12.19, -0.75, 2.9], ["Si", -12.84, -2.21, 5.88], ["Si", -14.9, -0.74, 0.37], ["Si", -15.63, 0.76, -2.79], ["Si", -12.11, 2.43, -3.53], ["Si", -12.84, 0.76, -0.43], ["Si", -14.94, 2.43, -5.82], ["Si", -15.66, 4.02, -2.69], ["Si", -12.08, 5.58, -3.4], ["Si", -12.9, 3.92, -0.38], ["Si", -20.42, 2.41, 6.65], ["Si", -10.03, -5.43, -2.71], ["Si", -12.17, 8.72, -3.52], ["Si", -12.88, 7.1, -0.27], ["Si", -14.8, -7.07, 6.64], ["Ir", -10.98, -5.6, 7.45], ["Ir", -11.09, -0.89, -1.36], ["Ir", -8.31, -0.8, -1.98], ["Ir", -11.04, -2.28, 7.52], ["Ir", -11.12, 2.41, -1.32], ["Ir", -13.85, -2.32, 8.09], ["Ir", -8.34, 2.35, -1.97], ["Ir", -11.06, 0.74, 1.24], ["Ir", -16.64, 2.25, 4.91], ["Ir", -13.84, 0.74, 1.89], ["Ir", -13.83, 2.36, 4.49], ["Ir", -11.1, 0.91, 7.55], ["Ir", -11.12, 5.57, -1.18], ["Ir", -8.34, 5.47, -1.86], ["Ir", -11.1, 3.81, 1.26], ["Ir", -16.6, 5.27, 4.91], ["Ir", -13.93, 3.8, 1.85], ["Ir", -13.84, 5.45, 4.47], ["Ir", -11.05, 4.02, 7.59], ["Ir", -11.03, 8.74, -1.25], ["Ir", -13.83, 3.98, 8.21], ["Ir", -11.11, 7.16, 1.41], ["Ir", -11.03, -3.73, 5.01], ["Ir", -13.87, 6.97, 1.95], ["Ir", -8.24, -3.91, 4.43], ["Ir", -11.1, 6.96, 7.52], ["Ir", -5.56, -0.82, -1.32], ["Ir", -8.37, -3.87, 10.61], ["Ir", -5.51, -2.2, 1.4], ["Ir", -11.12, -0.66, 5.04], ["Ir", -8.26, -2.07, 1.92], ["Ir", -8.26, -0.59, 4.44], ["Ir", -5.47, -2.62, 7.45], ["Ir", -5.56, 2.31, -1.33], ["Ir", -8.25, -2.36, 8.1], ["Ir", -8.3, -0.85, 10.64], ["Ir", -5.51, 0.82, 1.29], ["Ir", -11.06, 2.34, 5.01], ["Ir", -8.27, 0.83, 1.79], ["Ir", -8.24, 2.4, 4.44], ["Ir", -5.5, 0.99, 7.59], ["Ir", -5.57, 5.5, -1.28], ["Ir", -8.26, 0.88, 8.18], ["Ir", -8.33, 2.41, 10.72], ["Ir", -5.52, 3.79, 1.27], ["Ir", -11.03, 5.45, 5.0], ["Ir", -8.29, 3.76, 1.85], ["Ir", -8.29, 5.42, 4.33], ["Ir", -16.56, -2.27, 1.29], ["Ir", -11.25, 5.65, 11.35], ["Ir", -8.29, 4.02, 8.16], ["Ir", -8.39, 5.6, 10.66], ["Ir", -5.58, 7.0, 1.26], ["Ir", -8.34, 7.15, 1.76], ["Ir", -8.38, 8.59, 4.34], ["Ir", -11.15, 8.59, 11.26], ["Ir", -19.42, 2.32, 4.38], ["Ir", -5.59, 10.43, 1.33], ["Ir", -5.4, -0.69, 5.16], ["Ir", -8.31, 10.42, 1.94], ["Ir", -16.57, -7.21, 4.93], ["Ir", -19.24, 3.74, 1.84], ["Ir", -13.83, -7.2, 4.4], ["Ir", -11.04, -5.47, -4.92], ["Ir", -2.77, 0.82, 1.98], ["Ir", -11.07, -5.48, 1.37], ["Ir", -16.6, -3.72, 5.07], ["Ir", -13.82, -5.32, 1.92], ["Ir", -13.82, -3.84, 4.5], ["Ir", -10.94, -2.52, -5.09], ["Ir", -5.55, 5.48, 4.99], ["Ir", -2.73, 3.78, 1.9], ["Ir", -13.85, -0.84, -1.89], ["Ir", -11.04, -2.19, 1.28], ["Ir", -16.6, -0.69, 5.05], ["Ir", -13.8, -2.27, 1.93], ["Ir", -16.64, -2.27, 7.57], ["Ir", -16.65, 2.33, -1.24], ["Ir", -13.86, 0.79, -4.43], ["Ir", -13.89, 2.36, -1.88], ["Ir", -16.57, 0.97, 7.57], ["Ir", -16.77, 5.61, -1.12], ["Ir", -13.84, 4.02, -4.35], ["Ir", -13.92, 5.58, -1.8], ["Ir", -16.59, 3.98, 7.6], ["Ir", -11.1, -3.86, -1.2], ["Ir", -13.82, 7.09, -4.39], ["Ir", -8.29, -3.84, -1.83]]}, "notes_on_the_results": {"doubts": ["In r²SCAN, PBEsol and LDA the cells differ so much that the value is over 15% unsure.", "Above about 300 µΩ·cm, localisation and the functionals' too small gaps matter, so the true value may be far higher.", "In our other runs, in r²SCAN and PBEsol, this crystal distorted throughout a point defect's cell, so part of the value may come from the host's own distortion."]}, "run_times": ["relaxations with the learned potential PET-MAD, and not DFT, 4 runs (188 to 200 atoms): 35 to 52 s each on 4 vCPUs (Intel Xeon).", "PBEsol relaxation, in VASP, 6 runs (188 to 200 atoms): 397 to 3,416 s each on 32 vCPUs (AMD EPYC).", "r²SCAN single point with optical matrix elements, in VASP, 6 runs (188 to 200 atoms): 1,287 to 2,956 s each on 32 vCPUs (AMD EPYC, Intel Xeon).", "PBEsol single point with optical matrix elements, in VASP, 6 runs (188 to 200 atoms): 1,010 to 1,819 s each on 32 vCPUs (AMD EPYC, Intel Xeon).", "LDA single point with optical matrix elements, in VASP, 6 runs (188 to 200 atoms): 987 to 1,638 s each on 32 vCPUs (AMD EPYC, Intel Xeon)."]}